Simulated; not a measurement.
{"formula": "CaZnGe", "space_group": "P6_3/mmc", "property": "dilute substitutional solute", "of": {"solute": "Fe"}, "method": {"name": "r²SCAN supercell, relaxed in a fixed cell and corrected for its strain", "program": "dft", "known_error": "In pure non-magnetic metals, plain r²SCAN missed 22 measured heats of solution by 0.13 eV on average and up to 0.5, 32 changes of volume by 0.6 Å³ and up to 3.8, with transition metals' the worst, and 18 bindings with a vacancy by 0.07 eV and up to 0.2, and all three heats at saturation were 0.3 to 0.7 eV too high; no compound was checked."}, "notes": ["One atom of Fe took the place of one of Zn or Ca or Ge in a supercell of 48 atoms that repeats every 11.1 Å, and the atoms were relaxed in the fixed cell. Each of three unlike sites was calculated."], "caution": "Some of these results are doubtful; see the notes after them.", "structure": {"cell": {"a": 4.256, "c": 8.267}, "sites": [["Ca", "2a", 0, 0, 0], ["Zn", "2c", "1/3", "2/3", 0.25], ["Ge", "2d", "1/3", "2/3", 0.75]], "relaxed_in": "r²SCAN", "starting_structure": "a calculated one from the Materials Project"}, "values": {"replaces": "Zn", "heat_of_solution_from_its_element_eV": 0.81, "chemical_potential_of_the_replaced_atom_for_that_heat_from_its_element_eV": -0.36, "heat_of_solution_at_saturation_eV": 0.81, "change_of_volume_Å3_per_solute_atom": -0.3, "solute_moment_μB": 2.9}, "ground_state": {"method": "r²SCAN", "program": "dft", "energy_above_hull_meV_per_atom": 0, "magnetic_order": "none"}, "notes_on_the_results": {"notes": ["Its heat of solution on Zn is 0.81 eV, counted from ferromagnetic bcc Fe (space group Im-3m). That is for the growth of the host that favours the solute most, with a chemical potential, counted from the element at 0 K, of −0.36 eV for Zn, in equilibrium with solid CaGe from the Materials Project. The heat would be 1.88 eV on Ca and 2.05 eV on Ge, in the growth that favours each. So those differences needn't be site preferences. The Fe prefers the site of Zn to that of Ge by 1.53 eV where the host is grown poorest in Zn, the site of Zn to that of Ca by 0.80 eV where it is poorest in Ca, and the site of Zn to that of Ge by 1.11 eV where it is poorest in Ge. None of the compounds of Fe that were calculated would form first in that growth, so the heat at saturation is the same. The higher the heat at saturation, the less dissolves. r²SCAN puts the magnetic metal Fe too low in energy beside many of its compounds, so a heat that is counted from it may be some tenths of an eV too high, above all where the solute loses its moment.", "With the Fe on Zn, relaxing moves the nearest atoms: 3 Ge by 0.04 Å inwards. The Fe stays on the site, and as nearest neighbours has 3 Ge at 2.42 Å. By the cell's stress and the host's bulk modulus, each atom of Fe would shrink the crystal by 0.3 Å³, or 1% of a mean atom's volume. The Fe has a moment of 2.88 μB. A real solute's may fluctuate or be screened, which this calculation can't show, and its size and heat depend on it. The cell has a net moment of 3.62 μB, along the solute's.", "On Ca the Fe would change the volume by −7.6 Å³, ends 0.97 Å off the site, has a moment of 3.06 μB, and has 2 Zn at 2.59 Å and 2 Ge at 2.63 Å. On Ge it would change the volume by +1.7 Å³, has a moment of 2.69 μB, and has 3 Zn at 2.43 Å.", "No site between the atoms was calculated. Each cell was relaxed again after the Fe had been pushed 0.3 Å off its place, so that no symmetry could hold it. That lowered the cell's energy by 0.25 eV for the lone Fe on Ca, and the results above are for that form. A lower form may still have been missed. Zero-point motion and the entropy of vibrations are left out.", "The remaining notes are on the crystal's structure and ground state.", "Learned potentials relaxed some other structures of this formula and put them higher, and DFT didn't calculate them, so one may still be lower."]}, "run_times": {"this_property": ["Choice of a supercell: 2 s on 16 vCPUs (AMD EPYC).", "r²SCAN single point, 3 runs (6 atoms, 1,152 k-points): 22 to 23 s each on 4 vCPUs (AMD EPYC), summing to 68 s.", "r²SCAN single point, 8 runs (48 atoms, spin-polarised): from 39 s (16 k-points) to 8.0 min (144 k-points) on 16 vCPUs (AMD EPYC), summing to 22 min.", "r²SCAN relaxation in a fixed cell, 13 runs (48 atoms, 16 k-points): from 23 s (4 steps) to 4.3 min (spin-polarised, 10 steps) on 16 vCPUs (AMD EPYC), summing to 16 min.", "Together these used 10 vCPU-hours.", "Its runs, timed or not, include those on the perfect crystal, but not any shared ones behind its elements' energies and its competing phases."]}}